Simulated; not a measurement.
{"formula": "SrThP2S8", "space_group": "P4_2/mbc", "property": "band gap", "method": {"name": "HSE06, without phonons or spin–orbit coupling, but for the values that name the coupling", "program": "dft", "known_error": "In our tests on 150 semiconductors to which it gave 1 to 4 eV, HSE06 missed the measured gap by 0.3 eV on average, and was up to about 1 eV too narrow in ionic ones."}, "notes": ["The change that spin–orbit coupling makes to the gap is from HSE06 made self-consistent with it."], "values": {"band_gap_eV": 3.37, "gap_type": "direct", "valence_top_at": "Γ", "conduction_bottom_at": "Γ", "least_direct_gap_eV": 3.37, "band_gap_with_spin_orbit_eV": 3.35, "least_direct_gap_with_spin_orbit_eV": 3.35}, "structure": {"cell": {"a": 11.064, "c": 9.702}, "sites": [["Sr", "4d", 0, 0.5, 0.25], ["Th", "4b", 0, 0, 0.25], ["P", "8h", 0.0353, 0.2414, 0], ["S", "8h", 0.136, 0.0833, 0], ["S", "8h", 0.1369, 0.3911, 0], ["S", "16i", 0.0712, 0.7638, 0.1725]], "relaxed_in": "r²SCAN+rVV10", "starting_structure": "a calculated one from the Materials Project"}, "ground_state": {"method": "r²SCAN+rVV10", "program": "dft", "energy_above_hull_meV_per_atom": 0, "band_gap_eV": 2.66, "band_gap_with_spin_orbit_eV": 2.65, "magnetic_order": "none"}, "run_times": {"this_property": ["HSE06 single point with band energies (48 atoms, 4 k-points, bands at 3 k-points): 30 s on 32 vCPUs (AMD EPYC).", "HSE06 single point (48 atoms, 4 k-points): 19 s on 32 vCPUs (AMD EPYC).", "HSE06+SOC single point (48 atoms, 4 k-points): 73 s on 32 vCPUs (AMD EPYC).", "Together these used 65 vCPU-minutes."]}}